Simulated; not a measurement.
{"fragment": "CH2CHCHCH", "formula": "C4H5", "face": "Ru(10-11)", "about": "Part of a network of reactions for the thermal atomic layer deposition of Ru on itself. The slab was cut from the crystal at rev-vdW-DF2's lattice (a = 2.711, c = 4.276 Å), and is 6.5 Å thick, with its lowest 50% of atoms held. In rev-vdW-DF2 its surface energy is 10% above that of the lowest face that was tried, (0001). In rev-vdW-DF2's tests of this slab with Cl, CO and an adatom, a finer k-mesh than the energies' moved an energy of adsorption by up to 0.02 eV (1.0%), a wider cell (where the site was the same) by 0.008 eV (0.4%), and more held layers by 0.09 eV (4.8%), where the percentages are of those energies' mean size.", "method": "Plane-wave PAW DFT. rev-vdW-DF2 made the structures and vibrations, from starts that learned potentials proposed, and r²SCAN+rVV10, optB88-vdW and RPBE are single points on those structures. optB88-vdW is close kin to rev-vdW-DF2, so their agreement shows little, and RPBE has no dispersion, so it binds large fragments too weakly. A star marks what is adsorbed. Each fragment is alone in its cell on a clean face, where a film that grows is crowded and rough. Energies are electronic, with no zero-point energy unless they say so. The slab is Ru56, with its lowest 28 atoms held, in a cell of 0.93 nm² by 22.5 Å, with a dipole correction. Its k-mesh is 2×2 shifted for structures and 3×3 for energies, which are extrapolated from a Gaussian smearing of 0.2 eV. Each energy had a search for lower electronic states. rev-vdW-DF2's also tested for a magnet, and the other methods have spin only where it found one. Free molecules and solids were relaxed in rev-vdW-DF2 too, in cells and meshes of their own, and each method has one cutoff for them and the slab. Atoms count as bonded within 1.22 times the sum of their covalent radii plus 0.1 Å, and hollows of different stacking aren't told apart. Wavenumbers are with the slab held still, so by the reduced mass the stretch of a bond to one of its atoms is too low, by up to about half where that atom is much the lighter.", "search": "The learned potential PET-MAD relaxed 112 starts, which were made by docking it at random sites. It then tried 64 changes to the lowest. Another learned potential relaxed 144 more starts. DFT relaxed 5 of the proposed structures.", "known_errors": ["Against 9 binding energies of H, O and small molecules on Ru, Rh and Ir, derived from measurements, the mean absolute error was 0.33 eV (29% of the mean size) in rev-vdW-DF2, 0.49 (43%) in r²SCAN+rVV10, 0.33 (29%) in optB88-vdW and 0.29 (25%) in RPBE. In rev-vdW-DF2, all of them were too strong. RPBE's error is mostly that of NH₃ and two alkanes, which it binds too weakly or not at all. In rev-vdW-DF2, 7 differences between them of over 0.2 eV (0.61 on average) were 25% off, and 100% had the right sign. So rev-vdW-DF2 missed our pass mark (0.2 eV and 25%, with differences under 50% off and 85% right in sign). Trends between faces are barely tested. No measured case had a halogen, a precursor or a large ligand, or was on Mo or a compound.", "A random 75 early fragments were searched again, about three times as hard and from another seed. In rev-vdW-DF2 that found a state over 0.1 eV lower (3% of a mean formation energy) in 6 of them, by at most 0.8 eV. The larger ones among them had had about 50 to 65 starts on PET-MAD, where later ones have 112."], "first_starts_that_became_something_else_on_PET-MAD": {"CHCHCHCH* + H*": 5, "CH2CCHCH* + H*": 3, "CH2CHCCH* + H*": 2, "CH2CHCHC* + H*": 1}, "formation_energy_eV": {"reaction": "4 CH4(g) → CH2CHCHCH* + 5.5 H2(g)", "rev-vdW-DF2": 2.34, "r²SCAN+rVV10": 2.56, "optB88-vdW": 2.51, "RPBE": 4.05, "range": "1.71 eV, 60% of their mean size (0.22 eV without RPBE)", "signs": "agree"}, "in_rev-vdW-DF2": {"bonded": "C to 3 Ru; C to 1 Ru (×2); C to 2 Ru", "bonds_to_the_slab_Å": {"C1–Ru(s)": [2.04, 2.18, 2.32], "C3–Ru(s)": [2.2], "C5–Ru(s)": [2.19], "C7–Ru(s)": [2.25, 2.46]}, "own_bonds_Å": {"C1–H2": 1.13, "C1–C3": 1.44, "C3–H4": 1.1, "C3–C5": 1.47, "C5–H6": 1.1, "C5–C7": 1.46, "C7–H8": 1.1, "C7–H9": 1.1}, "bader_charge_e": -0.65, "bader_charges_e": {"C1": -0.4, "H2": 0.02, "C3": -0.09, "H4": 0.04, "C5": -0.11, "H6": 0.03, "C7": -0.23, "H8": 0.04, "H9": 0.04}, "work_function_eV": {"clean": 5.2, "with_it": 4.51}, "d_band_centre_of_the_bonded_atoms_when_clean_eV": -1.38, "largest_move_of_a_slab_atom_Å": 0.1, "wavenumbers_cm-1": "93 145 225 325 334 373 440 499 607 686 699 804 815 846 924 1032 1056 1145 1188 1322 1335 1362 2615 2924 2985 3000 3011", "poses_and_their_eV_above_it_on_the_structures_mesh": [["C to 3 Ru; C to 1 Ru (×2); C to 2 Ru", 0.0], ["C to 3 Ru; H to 1 Ru (×2); C to 1 Ru (×2); C to 2 Ru", 0.05], ["C to 2 Ru (×3); C to 1 Ru; H to 1 Ru", 0.09], ["C to 3 Ru; C to 1 Ru (×3)", 0.17], ["C to 2 Ru (×2); C to 1 Ru (×2)", 0.18]], "structure_Å": "C1 0.00 0.00 1.42; H2 0.44 0.89 1.97; C3 0.23 -1.26 2.06; H4 0.98 -1.33 2.86; C5 -0.67 -2.41 1.92; H6 -0.30 -3.33 2.39; C7 -2.12 -2.30 1.78; H8 -2.51 -1.30 2.01; H9 -2.68 -3.13 2.24; Ru(s) -1.11 0.11 -0.29; Ru(s) 1.11 1.50 0.04; Ru(s) 1.16 -1.27 0.07; Ru(s) -1.12 -2.64 -0.21; Ru(s) -3.81 -2.60 0.03"}, "run_times": ["a search for a fragment's poses with the learned potential PET-MAD (65 atoms): 235 s on 16 vCPUs (AMD EPYC).", "relaxations with a learned potential, and not DFT (65 atoms): 26 s on one shared H100.", "rev-vdW-DF2 relaxation of a slab, 6 runs (56 to 65 atoms): 27 to 243 s each on 16 vCPUs (AMD EPYC, Intel Xeon).", "rev-vdW-DF2 single point on a slab, with a search for lower electronic states, 3 runs (56 to 65 atoms): 19 to 468 s each on 16 vCPUs (AMD EPYC, Intel Xeon).", "r²SCAN+rVV10 single point on a slab, with a search for lower electronic states, 2 runs (56 to 65 atoms): 134 to 162 s each on 16 vCPUs (AMD EPYC, Intel Xeon).", "optB88-vdW single point on a slab, with a search for lower electronic states, 2 runs (56 to 65 atoms): 45 to 84 s each on 16 vCPUs (AMD EPYC, Intel Xeon).", "RPBE single point on a slab, with a search for lower electronic states, 2 runs (56 to 65 atoms): 65 to 69 s each on 16 vCPUs (Intel Xeon).", "rev-vdW-DF2 force constants of an adsorbate by finite differences in the DFT code, 2 runs (65 atoms): 351 to 651 s each on 16 vCPUs (AMD EPYC)."]}